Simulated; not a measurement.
{"formula": "PrNHCl", "space_group": "P6_3mc", "property": "electric field gradients and quadrupole couplings", "method": {"name": "r²SCAN", "program": "our DFT code", "known_error": "In our tests on 74 crystals, 83 quadrupole couplings of various elements lay typically 10% from the measured ones, and within 25% four times in five, though small ones can be far off."}, "notes": ["The gradients are for atoms at rest. Vzz is the tensor's principal value of largest size. A coupling is the size of eQVzz/h, for the isotope's tabulated quadrupole moment Q (Stone, IAEA, INDC(NDS)-0833, 2021).", "Our tests had no ²H, and no ¹⁴N in a molecule. Where water or a CH₃, NH₃ or NH₄ group turns, a measured coupling is an average, and can be far smaller.", "Any hyperfine field from the 4f moments of Pr is left out.", "The remaining notes are on the crystal's structure and ground state.", "Pr is calculated as trivalent, with its 4f electrons held in the core, so their moment and levels are left out. Its PAW file is pslibrary's, regenerated with an added f projector that was set by agreement with VASP.", "The gap in r²SCAN is usually too narrow, but the 4f levels that are left out, above all Pr's and Tb's, can really lie inside a wide gap, and make the real one narrower still."], "structure": {"cell": {"a": 4.039, "c": 10.238}, "sites": [["Pr", "2b", "1/3", "2/3", 0], ["N", "2a", 0, 0, 0.0574], ["H", "2a", 0, 0, 0.1575], ["Cl", "2b", "1/3", "2/3", 0.3063]], "relaxed_in": "r²SCAN", "starting_structure": "a calculated one, made by putting other elements into a structure from the Materials Project or the Crystallography Open Database and relaxing it with the learned potential PET-OMat"}, "values": {"sites": {"Pr": {"Vzz_1e21_V_per_m2": null}, "N": {"Vzz_1e21_V_per_m2": 4.26, "asymmetry": 0.0, "isotope": "14N", "quadrupole_coupling_size_MHz": 2.11, "highest_NQR_line_MHz": 1.58}, "H": {"Vzz_1e21_V_per_m2": 3.69, "asymmetry": 0.0, "isotope": "2H", "quadrupole_coupling_size_MHz": 0.255, "highest_NQR_line_MHz": 0.191}, "Cl": {"Vzz_1e21_V_per_m2": 2.0, "asymmetry": 0.0, "Vzz_axis": "along c", "isotope": "35Cl", "quadrupole_coupling_size_MHz": 3.95, "highest_NQR_line_MHz": 1.98}}}, "ground_state": {"method": "r²SCAN", "program": "our DFT code", "energy_above_hull_meV_per_atom": 0, "magnetic_order_without_4f_moments": "none"}, "notes_on_the_results": {"notes": ["In 10²¹ V/m², Vzz comes out as +25.8 (asymmetry 0.00) at Pr. That isn't given as a value, since the 4f electrons are frozen as a round shell, which leaves out their own gradient.", "By Löwdin's projections, Cl's p orbital along the axis of Vzz holds 1.80 electrons, and the two across it 1.86 each on average. These counts move charge from anions to cations, so they compare only between sites with like neighbours, and to about 0.03 electron. In our tests an imbalance of under 0.2 electron followed the gradient poorly."]}, "run_times": {"this_property": ["Our DFT code, r²SCAN single point with electric field gradients (8 atoms, 324 k-points): 7 s on 4 vCPUs (Intel Xeon).", "Our DFT code, r²SCAN single point (8 atoms, 324 k-points): 11 s on 4 vCPUs (Intel Xeon).", "Together these used 72 vCPU-seconds."]}}